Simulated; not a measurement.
{"formula": "C11H12N4", "space_group": "C2/c", "property": "electric field gradients and quadrupole couplings", "method": {"name": "r²SCAN+rVV10", "program": "dft", "known_error": "In our tests on 74 crystals, 83 quadrupole couplings of various elements lay typically 10% from the measured ones, and within 25% four times in five, though small ones can be far off."}, "notes": ["The gradients are for atoms at rest. Vzz is the tensor's principal value of largest size. A coupling is the size of eQVzz/h, for the isotope's tabulated quadrupole moment Q (Stone, IAEA, INDC(NDS)-0833, 2021). A site's number counts its element's sites in the structure's order.", "Our tests had no ²H, and no ¹⁴N in a molecule. Where water or a CH₃, NH₃ or NH₄ group turns, a measured coupling is an average, and can be far smaller.", "The remaining notes are on the crystal's structure and ground state.", "In a crystal of molecules, the gap in r²SCAN+rVV10 was typically 35 to 45% narrower than by G₀W₀ in our tests."], "caution": "Some of these results are doubtful; see the notes after them.", "values": {"sites": {"C1": {"Vzz_1e21_V_per_m2": -3.08, "asymmetry": 0.8}, "C2": {"Vzz_1e21_V_per_m2": 2.72, "asymmetry": 0.87}, "C3": {"Vzz_1e21_V_per_m2": 2.92, "asymmetry": 0.52}, "C4": {"Vzz_1e21_V_per_m2": 2.03, "asymmetry": 0.4}, "C5": {"Vzz_1e21_V_per_m2": 2.03, "asymmetry": 0.36}, "C6": {"Vzz_1e21_V_per_m2": -4.05, "asymmetry": 0.05}, "H1": {"Vzz_1e21_V_per_m2": 2.62, "asymmetry": 0.1, "isotope": "2H", "quadrupole_coupling_size_MHz": 0.181, "highest_NQR_line_MHz": 0.14}, "H2": {"Vzz_1e21_V_per_m2": 2.66, "asymmetry": 0.06, "isotope": "2H", "quadrupole_coupling_size_MHz": 0.184, "highest_NQR_line_MHz": 0.141}, "H3": {"Vzz_1e21_V_per_m2": 2.79, "asymmetry": 0.07, "isotope": "2H", "quadrupole_coupling_size_MHz": 0.193, "highest_NQR_line_MHz": 0.148}, "H4": {"Vzz_1e21_V_per_m2": 2.79, "asymmetry": 0.1, "isotope": "2H", "quadrupole_coupling_size_MHz": 0.193, "highest_NQR_line_MHz": 0.149}, "H5": {"Vzz_1e21_V_per_m2": 2.71, "asymmetry": 0.04, "isotope": "2H", "quadrupole_coupling_size_MHz": 0.187, "highest_NQR_line_MHz": 0.142}, "H6": {"Vzz_1e21_V_per_m2": 2.63, "asymmetry": 0.04, "isotope": "2H", "quadrupole_coupling_size_MHz": 0.182, "highest_NQR_line_MHz": 0.138}, "N1": {"Vzz_1e21_V_per_m2": -8.4, "asymmetry": 0.11, "Vzz_axis": "along b", "isotope": "14N", "quadrupole_coupling_size_MHz": 4.15, "highest_NQR_line_MHz": 3.22}, "N2": {"Vzz_1e21_V_per_m2": -10.8, "asymmetry": 0.02, "Vzz_axis": "at 90° to its shortest bond (to C)", "isotope": "14N", "quadrupole_coupling_size_MHz": 5.36, "highest_NQR_line_MHz": 4.04}, "N3": {"Vzz_1e21_V_per_m2": -7.7, "asymmetry": 0.07, "Vzz_axis": "towards a neighbouring C", "isotope": "14N", "quadrupole_coupling_size_MHz": 3.81, "highest_NQR_line_MHz": 2.92}}}, "structure": {"cell": {"a": 15.076, "b": 8.213, "c": 7.919, "beta": 90.35}, "sites": [["C", "4e", 0, 0.0091, 0.25], ["C", "8f", 0.0622, 0.2491, 0.8517], ["C", "8f", 0.0676, 0.2678, 0.3126], ["C", "8f", 0.0708, 0.0998, 0.3191], ["C", "8f", 0.1476, 0.2934, 0.755], ["C", "8f", 0.2065, 0.3853, 0.8639], ["H", "8f", 0.0301, 0.3622, 0.8903], ["H", "8f", 0.0793, 0.1808, 0.9654], ["H", "8f", 0.1238, 0.3364, 0.3611], ["H", "8f", 0.1287, 0.0421, 0.3737], ["H", "8f", 0.1316, 0.3694, 0.6456], ["H", "8f", 0.1819, 0.1845, 0.7098], ["N", "4e", 0, 0.3556, 0.25], ["N", "4e", 0, 0.8427, 0.25], ["N", "8f", 0.2493, 0.4604, 0.957]], "relaxed_in": "r²SCAN+rVV10", "starting_structure": "a measured one from the Crystallography Open Database"}, "ground_state": {"method": "r²SCAN+rVV10", "program": "dft", "energy_above_hull_meV_per_atom": 228, "magnetic_order": "none"}, "notes_on_the_results": {"notes": ["By Löwdin's projections, N1's p orbital along the axis of Vzz holds 1.61 electrons, and the two across it 1.17 each on average; N2's p orbital along the axis of Vzz holds 1.64 electrons, and the two across it 1.16 each on average; N3's p orbital along the axis of Vzz holds 1.49 electrons, and the two across it 1.13 each on average. These counts move charge from anions to cations, so they compare only between sites with like neighbours, and to about 0.03 electron. In our tests such counts followed large changes of a gradient, but not always those of about 10%.", "Where the asymmetry is near 1, Vzz's sign and axis say little.", "The remaining notes are on the crystal's structure and ground state.", "Its volume ends 7% smaller than in the measured structure from which it began. The calculation leaves out thermal and zero-point expansion."]}, "run_times": {"this_property": ["r²SCAN+rVV10 single point with electric field gradients (54 atoms, 90 k-points): 15 s on 16 vCPUs (Intel Xeon).", "r²SCAN+rVV10 single point (54 atoms, 90 k-points): 14 s on 16 vCPUs (AMD EPYC).", "Together these used 7.7 vCPU-minutes."]}}